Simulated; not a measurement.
{"formula": "La2PdPt3Sn2", "space_group": "P3m1", "property": "electric field gradients and quadrupole couplings", "method": {"name": "r²SCAN", "program": "our DFT code", "known_error": "These runs use's own PAW data, which differ from the ground state's."}, "notes": ["The gradients are for atoms at rest. Vzz is the tensor's principal value of largest size. A coupling is the size of eQVzz/h, for the isotope's tabulated quadrupole moment Q (Stone, IAEA, INDC(NDS)-0833, 2021). A site's number counts its element's sites in the structure's order.", "Spin–orbit coupling is left out, which can move the gradients at and beside Pt and Sn. In our tests it moved some heavy elements' by next to nothing, and Bi's in Bi₂Se₃ by over half."], "values": {"sites": {"La1": {"Vzz_1e21_V_per_m2": -6.58, "asymmetry": 0.0, "isotope": "139La", "quadrupole_coupling_size_MHz": 32.8, "highest_NQR_line_MHz": 7.02}, "La2": {"Vzz_1e21_V_per_m2": -8.4, "asymmetry": 0.0, "isotope": "139La", "quadrupole_coupling_size_MHz": 41.8, "highest_NQR_line_MHz": 8.96}, "Pd": {"Vzz_1e21_V_per_m2": 3.09, "asymmetry": 0.0, "isotope": "105Pd", "quadrupole_coupling_size_MHz": 49.3, "highest_NQR_line_MHz": 14.8}, "Pt1": {"Vzz_1e21_V_per_m2": 7.75, "asymmetry": 0.0, "Vzz_axis": "along c"}, "Pt2": {"Vzz_1e21_V_per_m2": 12.8, "asymmetry": 0.0, "Vzz_axis": "along c"}, "Pt3": {"Vzz_1e21_V_per_m2": 15.8, "asymmetry": 0.0, "Vzz_axis": "along c"}, "Sn1": {"Vzz_1e21_V_per_m2": 11.1, "asymmetry": 0.0}, "Sn2": {"Vzz_1e21_V_per_m2": 13.3, "asymmetry": 0.0}}}, "structure": {"cell": {"a": 4.615, "c": 9.617}, "sites": [["La", "1a", 0, 0, 0], ["La", "1b", "1/3", "2/3", 0.4965], ["Pd", "1a", 0, 0, 0.6717], ["Pt", "1a", 0, 0, 0.3313], ["Pt", "1b", "1/3", "2/3", 0.1723], ["Pt", "1b", "1/3", "2/3", 0.8196], ["Sn", "1c", "2/3", "1/3", 0.2487], ["Sn", "1c", "2/3", "1/3", 0.7525]], "relaxed_in": "r²SCAN", "starting_structure": "a calculated one from the Open Quantum Materials Database"}, "ground_state": {"method": "r²SCAN", "program": "our DFT code", "energy_above_hull_meV_per_atom": 49, "magnetic_order": "none"}, "notes_on_the_results": {"notes": ["By Löwdin's projections in our DFT code, Pt1's d orbitals hold 9.05 electrons, and dxy + dx²−y² − (dxz + dyz)/2 − dz² is −0.08, with z along the axis of Vzz; Pt2's d orbitals hold 9.06 electrons, and dxy + dx²−y² − (dxz + dyz)/2 − dz² is −0.08, with z along the axis of Vzz; Pt3's d orbitals hold 9.05 electrons, and dxy + dx²−y² − (dxz + dyz)/2 − dz² is −0.08, with z along the axis of Vzz. These counts move charge from anions to cations, so they compare only between sites with like neighbours, and to about 0.03 electron. A positive imbalance makes Vzz more positive, but uneven p orbitals, which aren't counted, often outweigh it.", "The gradient at Pd, Pt1, Pt2 and Pt3 is what is left of large parts that cancel. In our repeats of gradients over 0.3 × 10²¹ V/m² that passed our other checks, our DFT code's and VASP's sizes differed by over a quarter at 3 of 36 sites of Pd.", "At La1, La2, Pd, Sn1 and Sn2, a coarser mesh of k-points may change the gradient by up to a quarter, or by 0.04 × 10²¹ V/m² where it is small.", "We haven't compared a gradient at Pt1, Pt2 and Pt3 with measurement, so the known error doesn't cover it."]}, "run_times": {"this_property": ["Our DFT code, r²SCAN single point with electric field gradients (8 atoms, 2,916 k-points): 4.2 min on 4 vCPUs (Intel Xeon).", "Our DFT code, r²SCAN single point with electric field gradients on a coarser k-mesh as a check (8 atoms, 1,125 k-points): 2.1 min on 4 vCPUs (Intel Xeon).", "Our DFT code, r²SCAN single point (8 atoms, 605 k-points): 42 s on 4 vCPUs (AMD EPYC).", "Together these used 28 vCPU-minutes."]}}